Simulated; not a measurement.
{"formula": "Ba3LaInO6", "space_group": "R-3c", "property": "large polarons", "method": {"name": "r²SCAN, by Fröhlich's model and Feynman's solution of it, from the band masses, the Born charges and the vibrations at Γ", "program": "dft", "known_error": "In our tests on six simple semiconductors and halides, the electrons' coupling lay within 20% of the value that follows from measurements in five (listed by Devreese, arXiv:cond-mat/0004497) and was half of it in CuCl (whose measured phonon we took from memory), and holes, edges of d or f bands and compounds of Pb, Bi or Po weren't tested."}, "notes": ["Spin–orbit coupling is left out. Where an edge is made of the levels of In, other than s levels, it can change that carrier's mass severalfold, and the other values change with the mass.", "Masses are in electron masses, at the polar phonons' energy from each band edge, and α is the Fröhlich coupling. The model leaves out short-range forces, which can trap a carrier whatever its α.", "Here k is in the reciprocal vectors of the cell that is given.", "The remaining notes are on the crystal's structure and ground state.", "The gap in r²SCAN is typically 20 to 30% too narrow, by our tests."], "values": {"electron_frohlich_coupling": 2.25, "electron_polaron_binding_meV": 125, "electron_polaron_mass_m_e": 1.2, "hole_frohlich_coupling": 5.08, "hole_polaron_binding_meV": 291, "hole_polaron_mass_m_e": null, "mean_longitudinal_polar_phonon_meV": 54}, "structure": {"cell": {"a": 10.523, "c": 12.231}, "sites": [["Ba", "18e", 0.3638, 0, 0.25], ["La", "6a", 0, 0, 0.25], ["In", "6b", 0, 0, 0], ["O", "36f", 0.0207, 0.1761, 0.3883]], "relaxed_in": "r²SCAN", "starting_structure": "a guess, made by putting other elements into another crystal's structure, and relaxing or resizing it with learned potentials"}, "ground_state": {"method": "r²SCAN", "program": "dft", "energy_above_hull_meV_per_atom": 0, "magnetic_order": "none"}, "notes_on_the_results": {"notes": ["ε∞ is 4.11 and ε₀ is 19.9, and 1/ε∞ − 1/ε₀, as a mean over directions, is 0.193. The longitudinal polar modes that screen most lie between 33 and 62 meV.", "Electrons, at Γ: the conductivity mass is 0.74, and α uses ⟨√m⟩² = 0.52. Summed over the polar modes, α is 2.25, and with a mean phonon of 54 meV the length √(ħ/2mω) is 11.6 Å. The polaron is bound by 125 meV, and its mass is 1.2.", "Holes, at Γ: the conductivity mass is 2.5, and α uses ⟨√m⟩² = 2.6. Summed over the polar modes, α is 5.08, and with a mean phonon of 53 meV the length √(ħ/2mω) is 5.3 Å. The polaron is bound by 291 meV, and its mass is 15. With the band's anisotropy, the coupling adds to the polaron's mass, to first order, as α = 7.00 would in a round band. By direction and band, the masses run from about 0.64 to 6.1 or more, so one mass stands for them only roughly. The polaron's mass counts as no value, since at so strong a coupling it rises steeply with any error in α, and the carrier may trap itself. Another valley at a point near k = (0, 0.69, 0.65), 0.09 eV further from the gap, is left out.", "Each band within 0.12 eV of an edge is calculated out to 0.4 Å⁻¹ from it, and interpolated smoothly between the calculated directions. The conductivity mass is from the carriers' mean squared speed in those bands, by Boltzmann's weights. Their kT is set to two fifths of the phonons' energy, so that a parabolic band's current would be carried at that energy.", "For the coupling and the range of masses, a band is taken as a parabola in each direction, which understates α and the polaron's mass where it flattens further out. Where it doesn't reach the phonons' energy, the parabola is fitted where it comes nearest to that, and is rough. In the coupling, a split-off band counts by its Boltzmann factor at 300 K, or is left out if it's over 0.04 eV away and flat in some direction. A polaron's mass is the conductivity mass times the factor that Feynman's whole solution gives for the ellipsoid that best fits its band."]}, "run_times": {"this_property": ["r²SCAN DFPT Γ-point phonons, permittivity and Born charges with their ground state (22 atoms, 32 k-points, further k-points of its own for the field's response): 56 s on 16 vCPUs (AMD EPYC).", "r²SCAN single point with band energies (22 atoms, 32 k-points, bands at 56 k-points): 19 s on 16 vCPUs (AMD EPYC).", "r²SCAN single point with band energies, 3 runs (22 atoms, 32 k-points, bands at 11 k-points): 16 to 20 s each on 4 vCPUs (AMD EPYC), summing to 53 s.", "Together these used 24 vCPU-minutes."]}}